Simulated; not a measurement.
{"material": "amorphous SiO₂/largely crystalline HfO₂ with an oxide layer of W", "family": "dipole layers between amorphous silica and largely crystalline hafnia", "design": {"dopant": "W", "codopant": null, "share": 50}, "added_cations_1e14_per_cm2": {"W": 7.26}, "method": "Learned potentials made this structure. NEP89 quenched the two films, and PET-MAD relaxed them, and then, with every mass set to 25 u, melted the middle of the stack at 5000 K, held it at 3200 K for 4.5 ps, cooled it to 1400 K in 9 ps and then to 100 K, and relaxed it. r²SCAN at 500 eV (PAW, Γ point, dipole correction) then relaxed it for up to 12 steps, towards 0.12 eV/Å. Atoms tagged 0 stayed where the potentials put them, and those tagged 2 moved as one body. The undoped stacks' and crystalline oxides' values were calculated beforehand in the DFT code, with the same PAW files. A threshold shift is the vacuum step of a blank, which is the same stack with a layer of HfO₂, less this stack's.", "check_against_measurements": "This method missed its check: for six elements, differences between mean shifts were 0.32 V off, where 0.25 was allowed and predicting no change gives 0.44. That supports a large change's direction, and not its size. The other quantities are unchecked. No measured shift was compared for W.", "limits": "There is no silicon channel, gate metal or fixed charge, and the layer was put at the interface by hand. The potentials have no explicit long-range electrostatics. PET-MAD's energies favour large dipoles more than r²SCAN's do, so it probably exaggerates differences between layers. The slab's free faces can set its gap. The melt's height is fixed by an assumed volume for each oxide, which the added thickness mostly repeats.", "note": "This is one small glass. Its step scatters from glass to glass by 0.6 to 1.2 V, depending on the layer, so only the mean of many is a prediction. A state's shares are as the DFT code divides it among the atoms, and another division would give other shares.", "zero_of_the_shifts": "The blank only adds HfO₂ to HfO₂, which should shift nothing, yet its vacuum step lies 0.26 ± 0.05 V from that of the stack with no layer, for an unknown cause. So the zero of these shifts is unsure by about that much, and those from the blank were mostly more negative than the measured ones. This layer's mean shift is negative from the blank and positive from the stack with no layer, so the calculation doesn't show which way it moves a threshold.", "threshold_shift_of_all_cells_V": {"mean": -0.239, "standard_error": 0.08, "cells": 127, "mean_from_the_stack_with_no_layer": 0.022}, "r2SCAN": {"vacuum_step_hafnia_less_silica_eV": -0.147, "slab_gap_eV": 2.178, "highest_filled_state_shares": {"Si": 0.0, "O": 0.96, "Hf": 0.04, "W": 0.0}, "lowest_empty_state_shares": {"Si": 0.0, "O": 0.39, "Hf": 0.03, "W": 0.58}, "threshold_shift_V": -1.381, "largest_force_left_eV_per_angstrom": 0.116, "dopants": {"W": {"effective_coordination_number": 4.7, "oxygen_bond_angstrom": 1.841, "share_of_its_oxygens_on_Si": 0.09, "share_of_its_oxygens_on_Hf": 0.61}}, "Si_O_Si_bridges": 46, "oxygens_on_one_Si": 4, "O_O_bonds": 0}, "structure_from_the_learned_potentials": {"cell_angstrom": [10.5, 10.5, 31.0], "elements": "Si O O O O O O O O O Si O Si O O Si Si Si O O O O Si O O O O O Si O O Si O O O Si Si O O O O O O O O Si O Si O O Si Si Si O Si Si Si Si O O Si O O Si O O O Si O O Si O O O Hf Hf Hf O O Hf Hf O O O O Hf O O O Hf O O Hf O O O Hf O O Hf Hf Hf O Hf O O O O Hf O Hf O O O Hf Hf O O O O Hf O Hf O Hf O O O O Hf O O O O O O O Hf O O O O Hf Hf W O W O O W O O O O W W O O O O O O O O W O O W O O O W O O O O", "tags": "10111111100010110000100100100100111111000100100010111111100011001100011121121111111122221112121212122121122122222111212221212212122211211121122211111111111111111111111111111111", "positions_angstrom": [[6.617, 4.454, 11.779], [1.604, 3.578, 8.695], [9.181, 1.436, 9.818], [0.836, 2.493, 10.933], [7.515, 5.723, 12.209], [8.031, 9.643, 9.824], [7.333, 0.358, 12.08], [6.027, 4.687, 10.272], [5.48, 9.546, 10.695], [5.848, 6.997, 9.058], [1.526, 3.075, 7.162], [8.261, 9.441, 5.431], [6.716, 1.82, 12.364], [1.726, 1.472, 7.097], [9.846, 6.843, 11.894], [0.726, 6.698, 11.067], [8.939, 3.014, 6.077], [4.393, 4.19, 7.104], [9.164, 0.213, 7.554], [5.529, 4.785, 6.046], [3.458, 0.805, 10.431], [5.599, 0.946, 6.26], [9.341, 0.075, 5.936], [10.052, 0.763, 12.318], [7.541, 5.536, 7.615], [2.897, 3.779, 6.499], [3.477, 2.379, 12.809], [0.413, 10.182, 5.675], [8.28, 0.438, 8.875], [1.894, 7.239, 12.054], [4.138, 5.215, 8.337], [7.196, 8.347, 6.063], [1.074, 5.157, 10.677], [7.514, 8.252, 11.891], [0.74, 10.34, 10.239], [10.458, 1.142, 10.784], [1.447, 9.092, 9.49], [5.366, 4.344, 12.798], [1.435, 9.415, 7.915], [3.192, 10.084, 6.026], [8.231, 4.339, 5.374], [7.579, 3.141, 11.929], [5.116, 2.912, 7.8], [6.744, 0.899, 8.589], [8.337, 6.714, 9.84], [7.1, 5.345, 6.056], [7.702, 2.66, 7.101], [7.386, 6.855, 8.559], [2.984, 8.88, 9.975], [7.171, 6.848, 5.376], [1.672, 3.709, 10.266], [4.966, 5.756, 9.636], [3.89, 2.111, 11.262], [5.49, 1.974, 11.31], [4.175, 9.962, 9.835], [8.299, 6.908, 11.451], [7.047, 9.588, 11.115], [1.708, 10.411, 6.658], [7.702, 8.119, 7.593], [9.097, 1.572, 5.285], [3.913, 3.846, 13.37], [2.898, 5.008, 12.856], [4.488, 10.1, 8.255], [6.295, 1.896, 7.398], [0.69, 7.687, 9.778], [1.272, 1.444, 14.603], [5.653, 8.899, 6.081], [4.717, 10.113, 6.646], [10.487, 3.394, 6.588], [3.262, 3.444, 10.553], [3.281, 6.448, 12.255], [4.071, 6.33, 10.856], [4.612, 5.958, 25.714], [0.862, 5.98, 22.056], [4.571, 4.486, 16.626], [6.05, 9.461, 24.188], [8.513, 9.553, 16.766], [5.978, 5.852, 16.578], [9.245, 1.114, 20.691], [7.582, 0.488, 21.652], [4.828, 5.78, 20.299], [7.124, 9.218, 18.149], [1.823, 7.776, 15.218], [10.14, 6.089, 15.572], [2.17, 5.96, 25.663], [0.8, 2.46, 24.182], [9.862, 9.46, 25.714], [4.936, 0.711, 23.896], [4.067, 4.276, 18.6], [6.055, 7.696, 17.594], [2.157, 7.779, 17.74], [10.185, 7.71, 23.9], [8.147, 5.836, 15.972], [4.937, 7.709, 23.901], [4.091, 7.296, 13.43], [10.186, 4.211, 23.898], [10.42, 7.813, 21.562], [2.17, 2.46, 25.656], [8.752, 9.054, 21.513], [8.716, 4.209, 25.291], [6.053, 2.46, 24.192], [5.074, 2.53, 20.477], [9.862, 5.96, 25.714], [7.158, 7.722, 21.509], [5.985, 6.142, 22.004], [4.936, 4.209, 23.9], [2.212, 0.708, 23.701], [6.618, 6.91, 19.616], [0.801, 5.961, 24.188], [2.17, 9.464, 25.661], [3.464, 4.208, 25.288], [7.421, 2.463, 25.67], [7.464, 4.206, 23.707], [6.291, 4.253, 19.924], [1.953, 4.358, 21.564], [8.05, 5.177, 19.696], [7.464, 0.715, 23.707], [1.255, 3.647, 19.768], [7.463, 7.71, 23.706], [4.611, 9.459, 25.712], [3.464, 0.708, 25.286], [6.301, 2.096, 21.99], [6.05, 5.959, 24.19], [6.934, 1.308, 19.677], [3.465, 7.708, 25.29], [7.421, 9.463, 25.661], [4.386, 1.552, 18.729], [2.214, 4.212, 23.702], [6.24, 9.486, 21.942], [8.715, 7.709, 25.29], [9.864, 2.458, 25.711], [10.185, 0.709, 23.896], [2.578, 5.733, 19.841], [8.838, 6.498, 21.025], [4.611, 2.457, 25.715], [1.053, 2.555, 22.079], [3.962, 4.134, 21.267], [1.813, 0.811, 21.532], [7.421, 5.961, 25.663], [0.922, 9.532, 22.091], [8.375, 5.654, 17.856], [2.213, 7.71, 23.706], [0.801, 9.46, 24.186], [8.716, 0.709, 25.291], [10.213, 0.927, 14.169], [2.227, 2.765, 17.592], [2.72, 1.065, 18.253], [8.027, 2.573, 17.406], [3.794, 7.53, 21.01], [0.82, 6.991, 16.711], [6.416, 1.943, 13.947], [3.264, 9.726, 19.405], [7.611, 7.793, 16.039], [4.369, 7.118, 18.609], [2.118, 4.531, 18.42], [8.593, 1.77, 19.05], [3.387, 9.925, 14.074], [5.613, 2.702, 16.506], [7.395, 0.512, 15.947], [3.615, 1.43, 21.269], [1.404, 0.898, 19.507], [9.801, 9.935, 15.074], [9.095, 3.46, 19.59], [9.09, 2.158, 14.765], [2.873, 8.019, 19.52], [4.712, 8.444, 16.118], [1.088, 7.984, 19.994], [3.499, 8.404, 14.803], [2.666, 5.368, 16.75], [7.55, 4.106, 15.192], [2.623, 0.032, 16.884], [7.156, 2.326, 15.685], [3.908, 3.85, 14.934], [9.388, 0.48, 18.046], [10.135, 8.189, 17.201], [0.612, 5.629, 18.024]]}, "structure_after_r2SCAN": {"cell_angstrom": [10.5, 10.5, 31.0], "elements": "Si O O O O O O O O O Si O Si O O Si Si Si O O O O Si O O O O O Si O O Si O O O Si Si O O O O O O O O Si O Si O O Si Si Si O Si Si Si Si O O Si O O Si O O O Si O O Si O O O Hf Hf Hf O O Hf Hf O O O O Hf O O O Hf O O Hf O O O Hf O O Hf Hf Hf O Hf O O O O Hf O Hf O O O Hf Hf O O O O Hf O Hf O Hf O O O O Hf O O O O O O O Hf O O O O Hf Hf W O W O O W O O O O W W O O O O O O O O W O O W O O O W O O O O", "tags": "10111111100010110000100100100100111111000100100010111111100011001100011121121111111122221112121212122121122122222111212221212212122211211121122211111111111111111111111111111111", "positions_angstrom": [[6.6, 4.409, 11.789], [1.604, 3.578, 8.695], [9.182, 1.414, 9.833], [0.824, 2.462, 10.933], [7.513, 5.678, 12.19], [8.025, 9.627, 9.804], [7.335, 0.317, 12.066], [6.014, 4.659, 10.277], [5.48, 9.508, 10.682], [5.848, 6.997, 9.058], [1.526, 3.075, 7.162], [8.261, 9.441, 5.431], [6.699, 1.763, 12.409], [1.726, 1.472, 7.097], [9.846, 6.814, 11.89], [0.732, 6.672, 11.07], [8.939, 3.014, 6.077], [4.393, 4.19, 7.104], [9.164, 0.213, 7.554], [5.529, 4.785, 6.046], [3.455, 0.77, 10.444], [5.599, 0.946, 6.26], [9.341, 0.075, 5.936], [10.055, 0.704, 12.339], [7.541, 5.536, 7.615], [2.897, 3.779, 6.499], [3.455, 2.344, 12.836], [0.413, 10.182, 5.675], [8.28, 0.438, 8.875], [1.902, 7.205, 12.061], [4.138, 5.215, 8.337], [7.196, 8.347, 6.063], [1.069, 5.132, 10.672], [7.511, 8.215, 11.87], [0.736, 10.311, 10.245], [10.452, 1.105, 10.811], [1.447, 9.072, 9.489], [5.349, 4.306, 12.81], [1.435, 9.415, 7.915], [3.192, 10.084, 6.026], [8.231, 4.339, 5.374], [7.548, 3.092, 11.964], [5.116, 2.912, 7.8], [6.744, 0.899, 8.589], [8.34, 6.691, 9.832], [7.1, 5.345, 6.056], [7.702, 2.66, 7.101], [7.386, 6.855, 8.559], [2.985, 8.852, 9.961], [7.171, 6.848, 5.376], [1.666, 3.678, 10.273], [4.972, 5.746, 9.64], [3.876, 2.072, 11.289], [5.472, 1.924, 11.352], [4.175, 9.937, 9.835], [8.298, 6.869, 11.447], [7.048, 9.556, 11.101], [1.708, 10.411, 6.658], [7.702, 8.119, 7.593], [9.097, 1.572, 5.285], [3.891, 3.819, 13.385], [2.866, 4.944, 12.814], [4.488, 10.1, 8.255], [6.295, 1.896, 7.398], [0.698, 7.663, 9.78], [1.212, 1.135, 14.726], [5.653, 8.899, 6.081], [4.717, 10.113, 6.646], [10.487, 3.394, 6.588], [3.253, 3.393, 10.555], [3.281, 6.394, 12.261], [4.065, 6.31, 10.853], [4.548, 5.775, 25.938], [0.809, 5.793, 22.271], [4.464, 4.213, 16.748], [5.987, 9.278, 24.411], [8.447, 9.281, 16.786], [5.901, 5.514, 16.699], [9.206, 0.923, 20.826], [7.552, 0.288, 21.878], [4.785, 5.584, 20.529], [7.111, 8.914, 18.195], [1.876, 7.431, 15.382], [10.126, 5.755, 15.805], [2.106, 5.777, 25.886], [0.736, 2.277, 24.406], [9.799, 9.277, 25.938], [4.872, 0.528, 24.12], [4.007, 4.098, 18.781], [6.11, 7.304, 17.8], [2.131, 7.538, 17.928], [10.121, 7.527, 24.123], [8.119, 5.572, 16.115], [4.873, 7.526, 24.124], [4.12, 7.16, 13.46], [10.122, 4.028, 24.122], [10.395, 7.626, 21.768], [2.106, 2.278, 25.879], [8.711, 8.87, 21.73], [8.652, 4.026, 25.515], [5.99, 2.277, 24.416], [5.02, 2.327, 20.693], [9.799, 5.776, 25.937], [7.123, 7.524, 21.752], [5.929, 5.953, 22.237], [4.872, 4.026, 24.123], [2.148, 0.525, 23.924], [6.565, 6.715, 19.875], [0.738, 5.778, 24.412], [2.106, 9.281, 25.884], [3.4, 4.025, 25.512], [7.357, 2.28, 25.894], [7.4, 4.022, 23.931], [6.242, 4.063, 20.139], [1.897, 4.171, 21.8], [7.996, 4.99, 19.892], [7.4, 0.532, 23.931], [1.173, 3.48, 20.003], [7.399, 7.527, 23.93], [4.547, 9.276, 25.935], [3.4, 0.525, 25.509], [6.252, 1.888, 22.188], [5.986, 5.776, 24.413], [6.886, 1.038, 19.861], [3.401, 7.525, 25.513], [7.357, 9.28, 25.884], [4.397, 1.403, 18.903], [2.15, 4.028, 23.925], [6.213, 9.307, 22.154], [8.652, 7.526, 25.514], [9.8, 2.276, 25.935], [10.121, 0.526, 24.12], [2.545, 5.544, 20.071], [8.805, 6.306, 21.223], [4.548, 2.274, 25.938], [0.987, 2.373, 22.297], [3.906, 3.925, 21.472], [1.724, 0.627, 21.743], [7.357, 5.778, 25.886], [0.845, 9.354, 22.315], [8.143, 5.637, 18.056], [2.15, 7.526, 23.929], [0.737, 9.277, 24.41], [8.653, 0.526, 25.514], [10.157, 0.688, 14.214], [2.181, 2.566, 17.857], [2.715, 0.855, 18.504], [7.881, 2.308, 17.504], [3.786, 7.368, 21.179], [0.811, 6.707, 16.89], [6.402, 1.806, 13.987], [3.291, 9.526, 19.517], [7.583, 7.502, 16.076], [4.361, 6.881, 18.786], [2.078, 4.332, 18.664], [8.52, 1.505, 19.2], [3.374, 9.695, 14.398], [5.478, 2.457, 16.491], [7.319, 0.263, 15.996], [3.533, 1.222, 21.435], [1.354, 0.665, 19.722], [9.689, 9.657, 15.023], [8.973, 3.252, 19.62], [9.055, 1.888, 14.891], [2.866, 7.824, 19.682], [4.718, 8.063, 16.281], [1.103, 7.83, 20.223], [3.529, 8.108, 14.96], [2.517, 5.093, 16.934], [7.568, 3.854, 15.309], [2.581, -0.095, 17.09], [7.097, 2.089, 15.797], [3.861, 3.904, 14.947], [9.258, 0.238, 18.137], [10.141, 7.982, 17.241], [0.533, 5.451, 18.288]]}, "run_times": ["melt and quench of 2 cells with the learned potential PET-MAD, 64 runs (176 atoms): 2,266 to 5,828 s each on 4 vCPUs (AMD EPYC, Intel Xeon).", "r²SCAN relaxation, 126 runs (176 atoms): 113 to 816 s each on 16 vCPUs (AMD EPYC, Intel Xeon).", "HSE06 single point, 4 runs (176 atoms): 574 to 992 s each on 16 vCPUs (AMD EPYC, Intel Xeon).", "r²SCAN relaxation (176 atoms): 554 s on 16 vCPUs (AMD EPYC)."]}